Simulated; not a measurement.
{"formula": "AgAlO2", "space_group": "P6_3/mmc", "property": "point defect", "of": {"defect": "interstitial H"}, "method": {"name": "HSE06 supercell at one k-point, with the atoms held where r²SCAN left them after a search in PBEsol, and corrected for its size", "program": "VASP 6.6.1, with our DFT code for the band gap and the permittivities, and pydefect 0.10.1 for the correction", "known_error": "Hydrogen's levels were 0.09 eV from measured ones on average in eight semiconductors."}, "notes": ["Charges from +1 to −1 were calculated, in a supercell of 96 atoms whose images lie 10.0 Å apart. There, at one mean-value k-point, away from Γ, VASP relaxed eleven defect structures with PBEsol, and then, with r²SCAN, the best at each charge that the defect held. A relaxation stops, often at its first step in the second functional, once it is predicted to gain under 4 meV more in the first or 8 meV in the second, and that gain is counted. One that runs out of steps may have up to 50 meV left. The size correction (after Kumagai and Oba) uses a static permittivity of 8.1 to 11.0 by axis.", "Only its likeliest places were calculated, so a lower one may have been missed. Only the nearest neighbours are listed, so longer bonds may be left out.", "The remaining notes are on the crystal's structure and ground state.", "r²SCAN puts Cu's and Ag's filled d levels too high, so such a compound's gap is typically 0.8 to 1.5 eV too narrow, and can close."], "caution": "Some of these results are doubtful; see the notes after them.", "values": {"host_band_gap_eV": 2.84, "stable_charges": null, "transition_levels": [{"charges": "+1/-1", "above_valence_band_eV": null, "below_conduction_band_eV": null}]}, "structure": {"cell": {"a": 2.88, "c": 12.26}, "sites": [["Ag", "2c", "1/3", "2/3", 0.25], ["Al", "2a", 0, 0, 0], ["O", "4f", "1/3", "2/3", 0.0779]], "relaxed_in": "r²SCAN", "starting_structure": "a measured one from the Crystallography Open Database"}, "ground_state": {"method": "r²SCAN", "program": "our DFT code", "energy_above_hull_meV_per_atom": 0, "magnetic_order": "none"}, "notes_on_the_results": {"notes": ["VASP then ran HSE06 on two of the defect's structures and on the perfect cell, with the atoms held. Those are the states that were stable in r²SCAN or might become so, and the hybrid hasn't tested any other charge. The valence-band top is the perfect cell's highest level, moved by r²SCAN's step from its k-point to the true top, and the gap of 2.8 eV is HSE06's by our DFT code.", "As the Fermi level rises through the gap, the defect's charge seems to go from +1 to −1. (+1/−1) isn't settled: at a charge of 0, the search for a trapped electron found only one that has at most a quarter of its orbital on any one atom, and whose depth this method can't give. Such a carrier can still be a small polaron that one atom shares with its neighbours. By r²SCAN or r²SCAN+rVV10, with the self-interaction taken out, most that we examined had over two thirds of their orbital on seven atoms. Whatever that state's energy, the charges +1 and −1 cross 2.41 eV above the valence-band top and 0.43 eV below the conduction-band bottom, so the donor level is at least that deep. The charge of −1 may not be stable at all, since the state at a charge of 0 may lie lower.", "Counting from the valence-band top, the study from r²SCAN's energies, in the same gap, has (+1/−1) unsettled at 2.36 eV. Not all of that study's levels are settled.", "At a charge of +1, it has 1 O at 0.99 Å. At a charge of −1, it has 3 Ag at 1.78 Å.", "HSE06 often makes so wide a gap too narrow, by a few tenths of an eV or, in the widest, by over 2 eV, so levels may lie further from one edge or both than is given, and one just inside the true gap may be missed."]}, "run_times": {"this_property": ["Our DFT code, r²SCAN single point (8 atoms, 128 k-points): 5 s on 4 vCPUs (AMD EPYC).", "Our DFT code, HSE06 single point with band energies (8 atoms, 128 k-points, bands at 2 k-points): 14 s on 16 vCPUs (AMD EPYC).", "Our DFT code, r²SCAN single point with band energies (8 atoms, 300 k-points, bands at 4 k-points): 5 s on 4 vCPUs (AMD EPYC).", "Our DFT code, r²SCAN DFPT Γ-point phonons, permittivity and Born charges with their ground state (8 atoms, 300 k-points, further k-points of its own for the field's response): 13 s on 16 vCPUs (AMD EPYC).", "pydefect, finite-size charge corrections, 19 runs: 2 to 4 s each on 4 vCPUs, summing to 47 s.", "Its runs, timed or not, include those on the perfect crystal, and the semilocal search for the defect's structures."]}}